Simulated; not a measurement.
{"formula": "Ca3PtGa3Si2", "space_group": "P-62m", "property": "plasma frequency and Fermi velocity", "method": {"name": "r²SCAN", "program": "The DFT code and BoltzTraP2 26.3.1", "known_error": "In our tests on 28 metals, its plasma frequencies missed the measured ones by 13% in the median and were mostly too high, most of all in the magnets Fe and FeSn, at 1.7 and 2.6 times the measured."}, "notes": ["BoltzTraP2 interpolated the bands from 112 irreducible k-points. The sums over the Fermi surface are at 300 K, without spin–orbit coupling. The plasma frequency is Drude's, unscreened. All electrons are taken to have one mean free path λ, which isn't calculated. Correlations that make electrons heavier are left out."], "structure": {"cell": {"a": 6.875, "c": 4.336}, "sites": [["Ca", "3f", 0.424, 0, 0], ["Pt", "1a", 0, 0, 0], ["Ga", "3g", 0.7619, 0, 0.5], ["Si", "2d", "1/3", "2/3", 0.5]], "relaxed_in": "r²SCAN", "starting_structure": "a calculated one from the Alexandria database"}, "values": {"plasma_frequency_eV": 3.42, "rms_fermi_velocity_1e5_m_per_s": 5.73, "resistivity_times_mean_free_path_1e-16_ohm_m2": 26.1, "lowest_plasma_frequency_eV": 2.88, "highest_plasma_frequency_eV": 3.66, "resistivity_times_mean_free_path_along_best_axis_1e-16_ohm_m2": 23.6, "resistivity_times_mean_free_path_along_worst_axis_1e-16_ohm_m2": 32.8}, "ground_state": {"method": "r²SCAN", "program": "dft", "energy_above_hull_meV_per_atom": 90, "magnetic_order": "none"}, "notes_on_the_results": {"notes": ["The plasma frequency is 3.66 eV in the ab plane and 2.88 along c, with a root mean square of 3.42. On their own k-mesh, these sums have 0.27 states per eV and atom at the Fermi level.", "The resistivity times λ is 23.6 × 10⁻¹⁶ Ω m² in the ab plane and 32.8 along c, with a harmonic mean of 26.1."]}, "run_times": {"this_property": ["r²SCAN single point with band energies, 2 runs (9 atoms, 324 k-points): 24 s (bands at 48 k-points) and 44 s (bands at 112 k-points) on 4 vCPUs (Intel Xeon).", "r²SCAN single point with band energies (9 atoms, 324 k-points, bands at 320 k-points): 14 s on 16 vCPUs (Intel Xeon).", "BoltzTraP2, band interpolation and Boltzmann transport, 2 runs (9 atoms, 3 bands): 9 s (112 irreducible k-points) and 10 s (48 irreducible k-points) on 4 vCPUs (Intel Xeon).", "Together these used 9.5 vCPU-minutes."]}}